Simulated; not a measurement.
{"formula": "Ba3SiO5", "space_group": "I4/mcm", "property": "point defect", "of": {"defect": "O vacancy", "site": ["O", "4c", 0, 0, 0]}, "method": {"name": "r²SCAN supercell at one k-point, searched from several starting structures in PBEsol, corrected for its size, and set against HSE06's band edges", "program": "VASP 6.6.1, with our DFT code for the band edges and the permittivity, and pydefect 0.10.1 for the correction", "known_error": "Seven anion vacancies' levels were 0.6 eV from measured ones on average; formation energies were 0.5 eV off for Schottky and Frenkel pairs, nearly all in halides, and a like calculation of neutral oxygen vacancies was 0.8 eV off."}, "notes": ["The remaining notes are on the crystal's structure and ground state.", "The gap in r²SCAN is typically 20 to 30% too narrow, by our tests."], "caution": "Some of these results are doubtful; see the notes after them.", "structure": {"cell": {"a": 7.299, "c": 11.273}, "sites": [["Ba", "4a", 0, 0, 0.25], ["Ba", "8h", 0.1824, 0.6824, 0], ["Si", "4b", 0, 0.5, 0.25], ["O", "4c", 0, 0, 0], ["O", "16l", 0.1272, 0.6272, 0.3373]], "relaxed_in": "r²SCAN", "starting_structure": "a measured one from the Crystallography Open Database"}, "values": {"host_band_gap_eV": 5.01, "stable_charges": [2, 1, 0], "further_charges_may_be_stable": true, "transition_levels": [{"charges": "+2/+1", "above_valence_band_eV": 2.52, "below_conduction_band_eV": 2.5}, {"charges": "+1/0", "above_valence_band_eV": 3.98, "below_conduction_band_eV": 1.04}], "formation_energy_with_fermi_level_at_valence_band_top_eV": {"+2": -5.28, "+1": -2.77, "0": 1.21}, "formation_energy_with_fermi_level_in_mid_gap_eV": -0.27, "growth_for_these_energies": {"favours_the_defect": "most", "chemical_potentials_from_elements_at_0_K_eV": {"O": -5.35}, "in_equilibrium_with": ["solid Ba₃SiO from the Materials Project"]}, "opposite_growth": {"chemical_potentials_from_elements_at_0_K_eV": {"O": -1.1}, "in_equilibrium_with": ["O₂ gas at 1000 K and 1 bar"], "adds_to_formation_energy_eV": 4.25}, "unpaired_electrons": {"+2": 0, "+1": 1, "0": 0}, "capture_of_a_carrier": {"charge_before": 1, "captures": "hole", "zero_phonon_line_eV": 2.52, "relaxation_energy_eV": 0.77, "mean_phonon_energy_meV": 43, "huang_rhys_factor": 18.1, "classical_barrier_to_nonradiative_capture_eV": 0.99, "emission_peak_if_radiative_eV": 1.74, "emission_width_at_300_K_eV": 0.52}}, "ground_state": {"method": "r²SCAN", "program": "our DFT code", "energy_above_hull_meV_per_atom": 0, "magnetic_order": "none"}, "notes_on_the_results": {"notes": ["Charges from +2 to 0 were calculated, in a supercell of 72 atoms whose images lie 10.3 Å apart. There, at one mean-value k-point, away from Γ, VASP relaxed seven defect structures with PBEsol, and then, with r²SCAN, the best at each charge that the defect held. A relaxation stops, often at its first step in the second functional, once it is predicted to gain under 4 meV more in the first or 8 meV in the second, and that gain is counted. One that runs out of steps may have up to 50 meV left. The size correction (after Kumagai and Oba) uses a static permittivity of 20 to 28 by axis. Of two sites it is on the one that is lowest at a charge of +2, by 2.59 eV in PBEsol. Its other charges were started only there, and on another site its levels may differ.", "Aligned by the mean electrostatic potential, HSE06's valence-band top lies 0.76 eV below r²SCAN's, and its conduction-band bottom 0.37 eV above r²SCAN's, whose gap is 3.89 eV with the supercell's settings. Unless it is said below, a deep level stays put while those edges move, so its depth changes by that edge's shift.", "At a charge of +2, its 6 nearest Ba (at first 2.67 to 2.82 Å away) move about 0.15 Å outwards. At a charge of +1, with one unpaired electron and 85% of the atoms' spin on six Ba, its 6 nearest Ba (at first 2.67 to 2.82 Å away) move about 0.1 Å outwards. At a charge of 0, its 6 nearest Ba (at first 2.67 to 2.82 Å away) move about 0.05 Å outwards.", "At a charge of +1 the defect can capture a hole from the valence-band top, which frees 2.52 eV. The atoms then move, by 2.9 amu^½ Å in mass-weighted distance, and give 0.77 eV to phonons, so the emission peaks at 1.74 eV. Of that relaxation, 0.40 eV is the correction for the cell's size, mostly for the ions' polarisation beyond it. The motion and its forces are only those within the cell. By the forces that set off that motion, the phonons' mean energy is 43 meV, and so the Huang–Rhys factor is 18. That makes the band 0.43 eV wide at half its height in the cold, and 0.52 eV at 300 K. The two states' parabolas cross 0.99 eV up, which is the classical barrier to capture without light. Any error in HSE06's gap passes into these energies. Stiff modes rule the phonons' mean energy, so the Huang–Rhys factor is a lower bound. The hole is taken from its band's edge, though by this method it first traps itself in this crystal, by 0.50 eV, which would lower the zero-phonon line by as much. In our tests in GaN, this method's emission peaks were 0.15 to 0.9 eV too low.", "No run was made at a negative charge, since the search stops where PBEsol shows no level of the defect's own for more electrons, so such a state isn't ruled out.", "O₂ is taken as no richer than at 1000 K and 1 bar, and all else is at 0 K. With the Fermi level less than 2.77 eV above the valence-band top its energy is below zero, so it would form until it had pushed the Fermi level back.", "HSE06 often makes so wide a gap too narrow, by a few tenths of an eV or, in the widest, by over 2 eV, so levels may lie further from one edge or both than is given, and one just inside the true gap may be missed. The edges' error also passes into the formation energies of charged states, and of those with a shallow or localised carrier."]}, "run_times": {"this_property": ["Our DFT code, r²SCAN single point (18 atoms, 32 k-points): 8 s on 4 vCPUs (AMD EPYC).", "Our DFT code, HSE06 single point with band energies (18 atoms, 16 k-points, bands at 1 k-point): 31 s on 16 vCPUs (AMD EPYC).", "Our DFT code, r²SCAN single point with band energies (18 atoms, 75 k-points, bands at 4 k-points): 6 s on 4 vCPUs (AMD EPYC).", "Our DFT code, r²SCAN DFPT Γ-point phonons, permittivity and Born charges with their ground state (18 atoms, 32 k-points, 32-point k-mesh for the density and further k-points of its own for the field's response): 26 s on 16 vCPUs (AMD EPYC).", "pydefect, finite-size charge corrections, 9 runs: 2 to 4 s each on 4 vCPUs, summing to 23 s.", "Its runs, timed or not, include those on the perfect crystal, and any on an element, but not those behind its hull of competing phases."]}}